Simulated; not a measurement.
{"formula": "Zr3Rh4Si4", "space_group": "Immm", "property": "optical response and colour of a metal", "method": {"name": "r²SCAN", "program": "dft", "known_error": "In our tests on 21 metals, its reflectance near 633 nm missed the measured one by 4 percentage points in the median, but by 19 to 28 in copper, TiN and AuAl₂, and in an earlier test by 38 in VN."}, "notes": ["The spectrum is that of independent particles, without local fields or spin–orbit coupling. The free electrons' damping isn't calculated, but taken as 0.1 eV. The transitions between bands are smeared by 0.1 eV, and their lifetimes, which would smooth peaks and dips, are left out.", "A reflectance is a flat surface's at normal incidence, and the colour is that of its mirror reflection in daylight. They and ε are means over polarisations. The film is free-standing and has that mean ε, and the sunlight is AM1.5G. The sphere is far smaller than the wavelength, and a value for a range is a mean over photon energy.", "The lowest plasmon is taken as the first energy at which ε₁ rises through zero with an ε₂ under 2, or under 5 if that zero is sharp. The strongest peak of energy loss can lie far higher. Over 8 eV ε₁ often grazes zero, so the plasmon can be many eV wide, and another zero could have counted. Its energy hasn't been tested against measurement."], "structure": {"cell": {"a": 3.865, "b": 6.825, "c": 13.029}, "sites": [["Zr", "2a", 0, 0, 0], ["Zr", "4j", 0.5, 0, 0.3772], ["Rh", "8l", 0, 0.2975, 0.3267], ["Si", "4h", 0, 0.1907, 0.5], ["Si", "4i", 0, 0, 0.2176]], "relaxed_in": "r²SCAN", "starting_structure": "a calculated one from the Alexandria database"}, "values": {"unscreened_plasma_energy_of_free_electrons_eV": 3.44, "least_unscreened_plasma_energy_over_polarisations_eV": 2.51, "polarisation_of_plasmon_and_onset": "along a", "lowest_plasmon_eV": 19.46, "interband_onset_eV": null, "reflectance_percent": {"450 nm": 50, "550 nm": 52, "633 nm": 52, "650 nm": 52}, "permittivity_at_633_nm": {"ε1": 5.4, "ε2": 22}, "interband_ε2": {"0.5 eV": 39, "0.75 eV": 23, "1 eV": 19, "1.25 eV": 24, "1.5 eV": 29, "2 eV": 22, "3 eV": 15, "5 eV": 8.7}, "colour_CIELAB": {"L*": 77, "a*": -1, "b*": 1, "C*": 2}, "sunlight_absorbed_by_an_opaque_piece_percent": 46, "daylight_through_a_10_nm_film_percent": 21, "width_of_hyperbolic_range_eV": 0.0, "absorption_of_a_small_sphere_in_water_um2_per_um3": {"400 to 700 nm": 13, "700 to 1350 nm": 4.7}, "mean_interband_ε2_from_800_to_2500_nm": 25}, "ground_state": {"method": "r²SCAN", "program": "dft", "energy_above_hull_meV_per_atom": 14, "magnetic_order": "none"}, "notes_on_the_results": {"notes": ["The free electrons' plasma energy is 3.44 eV (4.4 along a, 2.5 along b and 3.1 along c). The plasmon is given for light polarised along a, where the crystal conducts best. That polarisation's ε₁ first rises through zero at 1.08 eV, but with an ε₂ of 19 that is too damped to count as a plasmon. The lowest zero that is sharp, or has little loss, is the plasmon at 19.46 eV.", "Up to 8 eV, the mean ε₂ of the transitions between bands has a local peak of 29 at 1.4 eV. For light polarised along a, the ε₂ of the transitions between bands is already over 1 at 0.3 eV, the lowest energy that is looked at, so no onset is given. A clear window, in which it stays under 1 just above the plasmon, is looked for only where the plasmon lies under 5 eV.", "At 633 nm, depending on the polarisation, it reflects 53% along a, 55% along b and 47% along c, a contrast of 9 points by the unrounded values.", "The absorption of a small sphere of it in water has no strong, clear peak between 0.5 and 5 eV, but rises to 44 μm² per μm³ by 5 eV. The sphere's plasmon needs ε₁ near −3.5 and a small ε₂.", "From 2.15 eV to 3.51 eV, ε₁ is negative for one polarisation and positive for another, and that is the widest of several such stretches. But to count as hyperbolic it has to be larger in size than ε₂ in both, and no such range is 0.05 eV wide. Within that stretch it comes nearest at 2.72 eV, where ε is −0.94 + 13i along a, −5.1 + 17i along b and 7.4 + 18i along c."]}, "run_times": {"this_property": ["r²SCAN single point with independent-particle optics (11 atoms, 432 k-points, 149 bands, k·p interpolation between the k-points): 2.6 min on 4 vCPUs (AMD EPYC)."]}}